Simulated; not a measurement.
{"formula": "Ca3Ru4Si4", "space_group": "I-43m", "property": "electric field gradients and quadrupole couplings", "method": {"name": "r²SCAN", "program": "dft", "known_error": "In our tests on 74 crystals, 83 quadrupole couplings of various elements lay typically 10% from the measured ones, and within 25% four times in five, though small ones can be far off."}, "notes": ["The gradients are for atoms at rest. Vzz is the tensor's principal value of largest size. A coupling is the size of eQVzz/h, for the isotope's tabulated quadrupole moment Q (Stone, IAEA, INDC(NDS)-0833, 2021)."], "caution": "Some of these results are doubtful; see the notes after them.", "values": {"sites": {"Ca": {"Vzz_1e21_V_per_m2": -6.26, "asymmetry": 0.0, "Vzz_axis": "along ⟨100⟩", "isotope": "43Ca", "quadrupole_coupling_size_MHz": 6.18, "highest_NQR_line_MHz": 1.32}, "Ru": {"Vzz_1e21_V_per_m2": -5.34, "asymmetry": 0.0, "isotope": "101Ru", "quadrupole_coupling_size_MHz": 59.4, "highest_NQR_line_MHz": 17.8}, "Si": {"Vzz_1e21_V_per_m2": -3.82, "asymmetry": 0.0}}}, "structure": {"cell": {"a": 7.407}, "sites": [["Ca", "6b", 0, 0.5, 0.5], ["Ru", "8c", 0.1371, 0.1371, 0.1371], ["Si", "8c", 0.3194, 0.3194, 0.3194]], "relaxed_in": "r²SCAN", "starting_structure": "a calculated one from the Alexandria database"}, "ground_state": {"method": "r²SCAN", "program": "dft", "energy_above_hull_meV_per_atom": 39, "magnetic_order": "none"}, "notes_on_the_results": {"notes": ["Among the atoms of Ca, Vzz lies along 3 different directions.", "At Ru and Si, a coarser mesh of k-points may change the gradient by up to a quarter, or by 0.04 × 10²¹ V/m² where it is small."]}, "run_times": {"this_property": ["r²SCAN single point with electric field gradients, 2 runs (11 atoms): 14 s (8×8×8 k-mesh) and 17 s (10×10×10 k-mesh) on 4 vCPUs (AMD EPYC)."]}}